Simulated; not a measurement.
{"formula": "Cu2ZnGeSe4", "space_group": "I-4", "property": "piezoelectric response", "method": {"name": "r²SCAN, from the Berry phases and stresses of strained cells, the Born charges and the vibrations at Γ, at 0 K", "program": "dft", "known_error": "In our tests of r²SCAN on three crystals like wurtzite, d₃₃ was 2 to 20% from the measured one, and a soft crystal's coefficients, or those whose electrons' and atoms' parts largely cancel, can be much further off."}, "notes": ["The coefficients are the independent ones of one domain, in Voigt's notation, with x along a and y in the plane of a and b. e is for a held strain, and d for a free crystal.", "The remaining notes are on the crystal's structure and ground state.", "r²SCAN puts Cu's and Ag's filled d levels too high, so such a compound's gap is typically 0.6 to 1.1 eV too narrow, and can close."], "caution": "Some of these results are doubtful; see the notes after them.", "structure": {"cell": {"a": 5.599, "c": 11.109}, "sites": [["Cu", "2a", 0, 0, 0], ["Cu", "2c", 0, 0.5, 0.25], ["Zn", "2b", 0, 0, 0.5], ["Ge", "2d", 0, 0.5, 0.75], ["Se", "8g", 0.2462, 0.2452, 0.1256]], "relaxed_in": "r²SCAN", "starting_structure": "a calculated one from the Open Quantum Materials Database"}, "values": {"largest_longitudinal_e_C_per_m2": 0.05, "largest_longitudinal_d_pC_per_N": 0.6, "largest_shear_d_pC_per_N": 1.4, "size_of_hydrostatic_d_pC_per_N": 0.0, "largest_longitudinal_g_mV_m_per_N": 5.2, "largest_thickness_coupling_k2_percent": 0.0, "largest_shear_thickness_coupling_k2_percent": 0.0, "largest_clamped_film_e31f_C_per_m2": 0.07, "largest_harvesting_figure_GPa": 0.0, "e_C_per_m2": {"e14": 0.0, "e15": -0.05, "e31": -0.02, "e36": -0.04}, "d_pC_per_N": {"d14": 0.0, "d15": -1.1, "d31": -0.4, "d36": -1.1}, "elastic_constants_GPa": {"C11": 93.5, "C12": 54.8, "C13": 55.8, "C33": 93.5, "C44": 41.8, "C66": 42.2, "C16": 0.4}}, "ground_state": {"method": "r²SCAN", "program": "dft", "energy_above_hull_meV_per_atom": 3, "magnetic_order": "none"}, "notes_on_the_results": {"notes": ["The longitudinal e is largest in size along (x, y, z) = (−0.17, 0.80, 0.58), at +0.05 C/m². Of that, +0.28 comes from the electrons with the atoms held, and −0.23 from the atoms' shifts.", "A plate's most nearly longitudinal thickness vibration has a coupling k² of under 0.1%, however the plate is cut. A shear thickness vibration's k² is under 0.1% in any cut.", "In a film that its substrate holds in the plane, the transverse coefficient e₃₁,f, which is the charge on its faces for a stretch in the plane, is up to 0.07 C/m² in size, with the film's normal along (x, y, z) = (−0.30, 0.79, 0.54). With that normal, e₃₁,f is −0.07 C/m² for a stretch along (x, y, z) = (0.58, 0.60, −0.55), against −0.01 for one across that. Of the −0.07, −0.19 comes from the electrons with the atoms held, and +0.12 from the atoms' shifts, to which the vibration at 185 cm⁻¹ (55% Se, 34% Cu and 11% Zn, by kinetic energy) gives +0.15. The harvesting figure e₃₁,f²/ε is under 0.1 GPa.", "In size, the largest longitudinal d is 0.6 pC/N, along (x, y, z) = (−0.14, 0.80, 0.58). The largest voltage coefficient g of a plate with electrodes on its faces, which is d over the free crystal's permittivity, both along its normal, is 5.2 mV m/N, along (x, y, z) = (−0.14, 0.81, 0.57). The largest shear coefficient of any cut is 1.4 pC/N in size, with the field along c, and the shear in the plane normal to the field. The crystal isn't polar, so an equal pressure on all sides gives no polarisation.", "No total e here reaches 0.1 C/m², and two programs' values can differ by 0.02 C/m², so e and the figures that follow from it are rough."]}, "run_times": {"this_property": ["r²SCAN DFPT Γ-point phonons, permittivity and Born charges with their ground state (8 atoms, 245 k-points, further k-points of its own for the field's response): 1.8 min on 16 vCPUs (AMD EPYC).", "r²SCAN single point with Berry-phase polarisation (8 atoms, 8×8×8 k-mesh): 1.7 min on 4 vCPUs (AMD EPYC).", "r²SCAN single point with Berry-phase polarisation, 4 runs (8 atoms, 8×8×8 k-mesh): 50 s to 1.8 min each on 16 vCPUs (AMD EPYC), summing to 5.4 min.", "Together these used 2.0 vCPU-hours."]}}